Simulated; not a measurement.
{"formula": "TaNb12Ir3", "space_group": "Pmmm", "property": "optical response and colour of a metal", "method": {"name": "r²SCAN", "program": "dft", "known_error": "In our tests on 21 metals, its reflectance near 633 nm missed the measured one by 4 percentage points in the median, but by 19 to 28 in copper, TiN and AuAl₂, and in an earlier test by 38 in VN."}, "notes": ["The spectrum is that of independent particles, without local fields or spin–orbit coupling. The free electrons' damping isn't calculated, but taken as 0.1 eV. The transitions between bands are smeared by 0.1 eV, and their lifetimes, which would smooth peaks and dips, are left out.", "A reflectance is a flat surface's at normal incidence, and the colour is that of its mirror reflection in daylight. They and ε are means over polarisations. The film is free-standing and has that mean ε, and the sunlight is AM1.5G. The sphere is far smaller than the wavelength, and a value for a range is a mean over photon energy.", "The lowest plasmon is taken as the first energy at which ε₁ rises through zero with an ε₂ under 2, or under 5 if that zero is sharp. The strongest peak of energy loss can lie far higher. Over 8 eV ε₁ often grazes zero, so the plasmon can be many eV wide, and another zero could have counted. Its energy hasn't been tested against measurement."], "values": {"unscreened_plasma_energy_of_free_electrons_eV": 3.33, "least_unscreened_plasma_energy_over_polarisations_eV": 2.64, "polarisation_of_plasmon_and_onset": "along b", "lowest_plasmon_eV": 22.33, "interband_onset_eV": null, "reflectance_percent": {"450 nm": 63, "550 nm": 66, "633 nm": 65, "650 nm": 65}, "permittivity_at_633_nm": {"ε1": -3.4, "ε2": 37}, "interband_ε2": {"0.5 eV": 108, "0.75 eV": 82, "1 eV": 67, "1.25 eV": 53, "1.5 eV": 45, "2 eV": 37, "3 eV": 20, "5 eV": 13}, "plasmonic_quality_−ε1/ε2_at_633_nm": 0.09, "colour_CIELAB": {"L*": 85, "a*": -1, "b*": 2, "C*": 2}, "sunlight_absorbed_by_an_opaque_piece_percent": 33, "daylight_through_a_10_nm_film_percent": 12, "width_of_hyperbolic_range_eV": 0.0, "absorption_of_a_small_sphere_in_water_um2_per_um3": {"400 to 700 nm": 9.6, "700 to 1350 nm": 2.9}, "mean_interband_ε2_from_800_to_2500_nm": 68}, "structure": {"cell": {"a": 5.167, "b": 5.179, "c": 10.39}, "sites": [["Ta", "1a", 0, 0, 0], ["Nb", "2k", 0.2532, 0.5, 0], ["Nb", "2l", 0.25, 0.5, 0.5], ["Nb", "2s", 0.5, 0, 0.131], ["Nb", "2s", 0.5, 0, 0.379], ["Nb", "4u", 0, 0.2512, 0.2521], ["Ir", "1c", 0, 0, 0.5], ["Ir", "2t", 0.5, 0.5, 0.2528]], "relaxed_in": "r²SCAN", "starting_structure": "a guess, made by putting other elements into another crystal's structure, and relaxing or resizing it with learned potentials"}, "ground_state": {"method": "r²SCAN", "program": "dft", "energy_above_hull_meV_per_atom": 6, "magnetic_order": "none"}, "notes_on_the_results": {"notes": ["The free electrons' plasma energy is 3.33 eV (3.6 along a, 3.7 along b and 2.6 along c). The plasmon is given for light polarised along b, where the crystal conducts best. That polarisation's ε₁ first rises through zero at 0.92 eV, but with an ε₂ of 67 that is too damped to count as a plasmon. The lowest zero that is sharp, or has little loss, is the plasmon at 22.33 eV.", "For light polarised along b, the ε₂ of the transitions between bands is already over 1 at 0.3 eV, the lowest energy that is looked at, so no onset is given. A clear window, in which it stays under 1 just above the plasmon, is looked for only where the plasmon lies under 5 eV.", "At 633 nm, depending on the polarisation, it reflects 64% along a, 63% along b and 66% along c, a contrast of 3 points.", "The absorption of a small sphere of it in water has no strong, clear peak between 0.5 and 5 eV, but rises to 40 μm² per μm³ by 5 eV. The sphere's plasmon needs ε₁ near −3.5 and a small ε₂.", "From 0.46 eV to 0.92 eV, ε₁ is negative for one polarisation and positive for another, and that is the widest of several such stretches. But to count as hyperbolic it has to be larger in size than ε₂ in both, and no such range is 0.05 eV wide. Within that stretch it comes nearest at 0.61 eV, where ε is −6.9 + 110i along a, −7.9 + 90i along b and 8.0 + 98i along c."]}, "run_times": {"this_property": ["r²SCAN single point with independent-particle optics (16 atoms, 216 k-points, 275 bands, k·p interpolation between the k-points): 4.7 min on 4 vCPUs (AMD EPYC)."]}}